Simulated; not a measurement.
{"formula": "Ba4IrI2Br", "space_group": "P2/m", "property": "orbital make-up of the electronic states", "method": {"name": "r²SCAN+rVV10, with Löwdin's projections of the states", "program": "our DFT code", "known_error": "In our tests on 61 crystals, our DFT code and VASP agreed within 0.05 eV on a centre and 1 point on a share nine times in ten, but another choice of orbitals often changes a share by 10 to 60% of itself, and typically moves a centre by 0.1 eV, or by 0.3 for an early metal's d and 0.7 for a metal's p."}, "notes": ["Our DFT code projects the states on free atoms' orbitals, made orthogonal by Löwdin's method, and our own script averages over energy, so counts and shares are approximate.", "A shell's centre is the mean energy of the middle 80% of its filled states, over all its element's atoms, and its marks are the means around their 10% and 90% points. Its count includes its share of the bonds, so a formally empty shell has one too.", "Energies are from the Fermi level, and states are counted down to −12 eV, or −17 for Ba 5p, I 5p and Br 4p. A shell may have gaps between its marks, so its centre is a mean and needn't be a level. Weight in a distant band can pull a mark far out, and the centre too.", "Densities of states are of both spins, and are converged to about 5%, except beside narrow peaks and in dips. Those at the Fermi level are averaged over about 0.1 eV, so beside a steep edge they take in its tail.", "The rest of the states lies in shells that aren't named, such as most elements' outer s, or in no orbital, as between the atoms. Most metals' empty p shells aren't projected on, so their neighbours' counts and shares take in part of that weight.", "The empty d shell of Ba is projected on for the shares, and not for the counts.", "The d shell of Ba is wide enough to take in part of the neighbours' states, so its weight at the Fermi level can be too high.", "These states are calculated without spin–orbit coupling, which would split Ba 5p, Br 4p, I 5p and Ir 5d."], "values": {"filled_shells": {"Ba 5p": {"electrons_per_atom": 6.0, "centre_eV": -14.65, "lower_mark_eV": -15.1, "upper_mark_eV": -14.2}, "Ir 5d": {"electrons_per_atom": 8.8, "centre_eV": -2.2, "lower_mark_eV": -2.6, "upper_mark_eV": -1.8}, "I 5p": {"electrons_per_atom": 5.7, "centre_eV": -5.19, "lower_mark_eV": -5.8, "upper_mark_eV": -4.5}, "Br 4p": {"electrons_per_atom": 5.8, "centre_eV": -6.3, "lower_mark_eV": -6.5, "upper_mark_eV": -5.9}}, "states_at_the_fermi_level_per_eV_per_atom": 0.57, "mean_states_per_eV_per_atom_in_ranges_from_the_fermi_level": {"−1.5 to 0 eV": 0.17, "−0.3 to 0 eV": 0.54, "0 to 0.3 eV": 0.71, "0 to 1.5 eV": 0.79}, "shares_at_the_fermi_level_percent": {"Ba 5d": 73, "Ir 5d": 3, "I 5p": 2, "Br 4p": 1, "the rest": 20}, "states_at_the_fermi_level_per_eV_per_atom_of_its_element": {"Ba 5d": 0.84, "Ir 5d": 0.12, "I 5p": 0.05, "Br 4p": 0.063}}, "structure": {"cell": {"a": 8.31, "b": 4.542, "c": 8.669, "beta": 105.24}, "sites": [["Ba", "2m", 0.2224, 0, 0.7919], ["Ba", "2n", 0.2143, 0.5, 0.2032], ["Ir", "1a", 0, 0, 0], ["I", "1f", 0, 0.5, 0.5], ["I", "1g", 0.5, 0, 0.5], ["Br", "1e", 0.5, 0.5, 0]], "relaxed_in": "r²SCAN+rVV10", "starting_structure": "a calculated one from the Alexandria database"}, "ground_state": {"method": "r²SCAN+rVV10", "program": "our DFT code", "energy_above_hull_meV_per_atom": 18, "magnetic_order": "none"}, "notes_on_the_results": {"notes": ["Within 1.5 eV of the Fermi level the density of states, per eV and atom and averaged over about 0.1 eV, is highest (1.13) at the upper end of that range. Unaveraged, it is under 0.002, as in a gap or a very light band, from about −1.58 to −0.73 eV."]}, "run_times": {"this_property": ["Our DFT code, r²SCAN+rVV10 single point with density of states, 2 runs (8 atoms, 200 k-points, 960-point k-mesh for the density of states): 37 to 64 s each on 16 vCPUs.", "Of these, the runs added for the analysis of the shells (methods run: r²SCAN+rVV10) used 9.9 vCPU-minutes.", "Of these, the runs added for the analysis of the Fermi level (methods run: r²SCAN+rVV10) used 17 vCPU-minutes.", "A calculation may also rest on runs that weren't added for it."]}}